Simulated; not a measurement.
{"formula": "Cs3ClF2", "space_group": "P-3m1", "property": "band gap", "method": {"name": "HSE06, without phonons or spin–orbit coupling, but for the values that name the coupling", "program": "dft"}, "values": {"band_gap_eV": 6.39, "gap_type": "direct", "valence_top_at": "Γ", "conduction_bottom_at": "Γ", "least_direct_gap_eV": 6.39, "band_gap_with_spin_orbit_eV": 6.35}, "structure": {"cell": {"a": 4.384, "c": 10.985}, "sites": [["Cs", "1a", 0, 0, 0], ["Cs", "2d", "1/3", "2/3", 0.2952], ["Cl", "1b", 0, 0, 0.5], ["F", "2d", "1/3", "2/3", 0.8523]], "relaxed_in": "r²SCAN+rVV10", "starting_structure": "a calculated one from the Open Quantum Materials Database"}, "ground_state": {"method": "r²SCAN+rVV10", "program": "dft", "energy_above_hull_meV_per_atom": 32, "band_gap_eV": 5.57, "magnetic_order": "none"}, "notes_on_the_results": {"notes": ["The gap with spin–orbit coupling is HSE06's, less the 0.04 eV that the coupling takes from the gap in r²SCAN on this structure."], "on_the_method": {"known_error": "In our tests on 19 halides to which it gave over 6 eV, HSE06 was 2 eV narrower than the measured gap on average."}}, "run_times": {"this_property": ["HSE06 single point with band energies (6 atoms, 36 k-points, bands at 3 k-points): 10 s on 16 vCPUs (Intel Xeon).", "r²SCAN single point, 2 runs (6 atoms): 6 s (81 k-points) and 7 s (243 k-points) on 4 vCPUs (Intel Xeon).", "r²SCAN single point with band energies, 2 runs (6 atoms, 81 k-points): 5 s (bands at 4 k-points) and 16 s (bands at 57 k-points) on 4 vCPUs (Intel Xeon).", "r²SCAN+SOC single point with band energies (6 atoms, 81 k-points, with a search for the band edges over many further k-points): 5 s on 16 vCPUs (AMD EPYC).", "Together these used 6.3 vCPU-minutes.", "Of these, the runs added for a study of the band edges with spin–orbit coupling (methods run: r²SCAN, r²SCAN+SOC) used 3.6 vCPU-minutes.", "A calculation may also rest on runs that weren't added for it."]}}